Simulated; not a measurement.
{"material": "amorphous SiO₂/largely crystalline HfO₂ with an oxide layer of 50% Nb and 50% W", "family": "dipole layers between amorphous silica and largely crystalline hafnia", "design": {"dopant": "W", "codopant": "Nb", "share": 50}, "added_cations_1e14_per_cm2": {"Nb": 3.63, "W": 3.63}, "method": "Learned potentials made this structure. NEP89 quenched the two films, and PET-MAD relaxed them, and then, with every mass set to 25 u, melted the middle of the stack at 5000 K, held it at 3200 K for 4.5 ps, cooled it to 1400 K in 9 ps and then to 100 K, and relaxed it. r²SCAN at 500 eV (PAW, Γ point, dipole correction) then relaxed it for up to 12 steps, towards 0.12 eV/Å. Atoms tagged 0 stayed where the potentials put them, and those tagged 2 moved as one body. The undoped stacks' and crystalline oxides' values were calculated beforehand in the DFT code, with the same PAW files. A threshold shift is the vacuum step of a blank, which is the same stack with a layer of HfO₂, less this stack's.", "check_against_measurements": "This method missed its check: for six elements, differences between mean shifts were 0.32 V off, where 0.25 was allowed and predicting no change gives 0.44. That supports a large change's direction, and not its size. The other quantities are unchecked. No measured shift was compared for Nb. No measured shift was compared for W.", "limits": "There is no silicon channel, gate metal or fixed charge, and the layer was put at the interface by hand. The potentials have no explicit long-range electrostatics. PET-MAD's energies favour large dipoles more than r²SCAN's do, so it probably exaggerates differences between layers. The slab's free faces can set its gap. The melt's height is fixed by an assumed volume for each oxide, which the added thickness mostly repeats.", "note": "This is one small glass. Its step scatters from glass to glass by 0.6 to 1.2 V, depending on the layer, so only the mean of many is a prediction. A state's shares are as the DFT code divides it among the atoms, and another division would give other shares.", "zero_of_the_shifts": "The blank only adds HfO₂ to HfO₂, which should shift nothing, yet its vacuum step lies 0.26 ± 0.05 V from that of the stack with no layer, for an unknown cause. So the zero of these shifts is unsure by about that much, and those from the blank were mostly more negative than the measured ones. This layer's mean shift is negative from the blank and positive from the stack with no layer, so the calculation doesn't show which way it moves a threshold.", "threshold_shift_of_all_cells_V": {"mean": -0.251, "standard_error": 0.067, "cells": 125, "mean_from_the_stack_with_no_layer": 0.015}, "r2SCAN": {"vacuum_step_hafnia_less_silica_eV": -2.945, "slab_gap_eV": 1.551, "highest_filled_state_shares": {"O": 0.94, "Si": 0.04, "Hf": 0.0, "Nb": 0.0, "W": 0.02}, "lowest_empty_state_shares": {"O": 0.37, "Si": 0.0, "Hf": 0.06, "Nb": 0.01, "W": 0.57}, "threshold_shift_V": 1.123, "largest_force_left_eV_per_angstrom": 0.082, "dopants": {"Nb": {"effective_coordination_number": 4.56, "oxygen_bond_angstrom": 1.904, "share_of_its_oxygens_on_Si": 0.41, "share_of_its_oxygens_on_Hf": 0.47}, "W": {"effective_coordination_number": 4.55, "oxygen_bond_angstrom": 1.84, "share_of_its_oxygens_on_Si": 0.25, "share_of_its_oxygens_on_Hf": 0.6}}, "Si_O_Si_bridges": 41, "oxygens_on_one_Si": 15, "O_O_bonds": 0}, "structure_from_the_learned_potentials": {"cell_angstrom": [10.5, 10.5, 30.0], "elements": "O O Si O O O O O O Si Si Si Si O O Si O Si O O O Si Si O O Si O O Si O O O O Si O Si Si O O Si O O O O O O O O Si O O O Si O O O O Si Si Si Si O Si Si O O O O O Si O O Hf O O Hf O Hf Hf O O O Hf Hf O O Hf O Hf O Hf O O O Hf O Hf O O O O O Hf O O O O O O O O O O O O O O O O Hf O O Hf Hf O O O Hf O O Hf Hf O O O Hf O O Hf Hf O Hf Hf Hf Nb W O Nb O W O O Nb W O O O O O O O O O W O O O O O O O Nb O O", "tags": "110010010100100011101110111010101001111001101001011001010110000100111010212121212121211122222212111112212222111211112111111211222211222212212122111111111111111111111111111111", "positions_angstrom": [[0.675, 5.486, 9.056], [5.784, 8.986, 11.762], [0.344, 5.976, 6.021], [9.718, 9.804, 5.21], [0.001, 8.489, 16.939], [4.152, 6.838, 7.708], [7.251, 0.693, 5.094], [9.195, 4.604, 10.665], [0.529, 8.757, 7.328], [6.783, 10.137, 11.224], [0.458, 9.596, 8.701], [3.5, 6.407, 6.281], [8.444, 4.016, 14.586], [6.832, 5.11, 6.571], [0.654, 3.058, 7.753], [5.507, 4.121, 6.44], [6.822, 10.328, 9.611], [9.342, 8.678, 11.019], [7.768, 5.79, 8.859], [6.113, 8.684, 7.714], [1.355, 3.173, 10.34], [4.009, 3.138, 9.03], [8.155, 5.789, 10.409], [4.323, 5.068, 5.824], [0.279, 8.6, 11.809], [1.731, 8.374, 11.086], [8.212, 4.196, 16.193], [5.189, 3.599, 7.948], [0.955, 2.132, 9.009], [5.562, 2.706, 5.568], [7.955, 2.452, 14.321], [8.28, 10.356, 7.297], [6.179, 0.95, 11.976], [6.818, 10.139, 7.981], [4.544, 0.043, 5.178], [0.39, 3.735, 12.963], [3.547, 0.275, 15.653], [3.384, 4.581, 9.628], [9.608, 9.176, 9.511], [5.759, 1.071, 5.731], [3.595, 9.379, 7.328], [4.406, 8.368, 9.726], [4.905, 2.481, 10.231], [9.48, 6.137, 6.951], [1.778, 2.99, 13.367], [8.721, 3.647, 7.302], [3.735, 7.748, 5.319], [1.678, 9.17, 9.686], [0.486, 8.895, 5.694], [9.806, 2.095, 9.722], [8.691, 7.198, 10.969], [1.92, 6.02, 6.499], [4.563, 8.34, 8.132], [6.404, 5.485, 18.105], [1.916, 9.595, 5.25], [4.601, 6.712, 11.938], [0.292, 7.362, 5.125], [4.44, 8.22, 11.325], [5.987, 2.457, 11.402], [8.717, 0.44, 5.826], [3.476, 9.358, 5.7], [0.119, 4.393, 5.542], [10.071, 3.192, 6.537], [9.101, 2.979, 10.827], [9.642, 1.796, 5.824], [0.574, 0.648, 8.324], [3.056, 8.883, 11.907], [9.847, 2.717, 12.259], [3.84, 1.24, 14.411], [8.234, 5.179, 7.438], [8.281, 9.703, 11.717], [5.866, 0.78, 7.327], [6.699, 5.797, 23.379], [2.214, 6.543, 15.651], [4.95, 6.911, 23.088], [3.556, 2.94, 17.668], [6.698, 4.424, 24.851], [6.964, 6.768, 19.544], [1.452, 3.134, 24.479], [3.684, 5.67, 20.892], [3.201, 4.425, 24.85], [8.176, 0.023, 19.024], [8.45, 8.384, 24.475], [3.58, 3.133, 13.982], [1.453, 9.639, 22.892], [3.046, 8.277, 17.687], [4.936, 4.026, 20.866], [6.714, 2.86, 21.058], [3.199, 5.797, 23.377], [3.199, 9.674, 24.851], [10.2, 0.551, 23.375], [10.2, 4.427, 24.852], [3.2, 1.984, 24.906], [6.7, 7.234, 24.904], [3.103, 6.827, 19.406], [1.451, 4.388, 22.895], [1.394, 9.474, 20.791], [10.251, 0.228, 21.208], [6.769, 10.039, 14.692], [7.388, 4.943, 13.814], [8.804, 7.981, 19.138], [8.448, 4.389, 22.896], [8.45, 3.133, 24.479], [10.203, 8.113, 21.154], [10.2, 1.985, 24.903], [3.199, 7.233, 24.902], [4.95, 1.662, 23.089], [10.2, 7.236, 24.903], [1.185, 5.662, 19.362], [10.013, 5.591, 21.341], [6.928, 8.258, 20.948], [8.448, 9.638, 22.891], [1.28, 10.412, 18.731], [2.063, 2.669, 18.872], [6.861, 0.259, 21.251], [3.178, 8.42, 20.792], [8.449, 6.913, 23.088], [2.832, 3.743, 15.826], [6.714, 5.486, 21.05], [8.525, 3.931, 20.731], [2.631, 0.543, 21.143], [7.862, 3.051, 18.865], [6.604, 1.42, 19.536], [6.7, 0.548, 23.379], [5.101, 7.553, 19.352], [3.334, 3.068, 21.297], [10.199, 9.677, 24.845], [1.451, 8.384, 24.475], [4.95, 9.635, 22.894], [1.451, 1.665, 23.088], [8.57, 9.511, 20.828], [8.72, 9.298, 17.524], [4.951, 4.386, 22.893], [6.701, 1.984, 24.905], [6.7, 9.675, 24.85], [4.95, 8.381, 24.478], [9.07, 0.254, 16.165], [8.45, 1.664, 23.088], [3.2, 0.548, 23.379], [1.627, 2.328, 20.752], [1.45, 6.914, 23.087], [5.099, 9.202, 20.714], [10.199, 5.799, 23.379], [4.951, 3.132, 24.477], [7.553, 1.022, 15.458], [1.692, 5.018, 10.325], [2.779, 2.134, 8.712], [6.808, 3.853, 17.409], [4.93, 6.844, 16.126], [1.582, 9.227, 17.444], [1.169, 7.993, 19.243], [6.749, 1.57, 17.016], [5.819, 5.568, 12.851], [3.576, 5.598, 16.002], [8.823, 5.559, 19.26], [6.781, 5.504, 11.264], [5.292, 3.454, 12.588], [10.181, 2.957, 20.816], [4.362, 9.391, 15.44], [5.117, 0.091, 19.379], [7.202, 8.34, 16.768], [4.264, 5.122, 14.204], [5.165, 3.027, 18.964], [10.269, 6.618, 19.878], [5.261, 3.715, 16.368], [3.804, 1.114, 16.994], [0.908, 5.005, 12.107], [10.006, 4.24, 14.262], [6.239, 7.251, 13.9], [1.994, 10.193, 15.927], [2.088, 6.823, 10.821], [5.912, 8.327, 15.336], [3.473, 5.288, 17.861], [7.482, 2.806, 10.931]]}, "structure_after_r2SCAN": {"cell_angstrom": [10.5, 10.5, 30.0], "elements": "O O Si O O O O O O Si Si Si Si O O Si O Si O O O Si Si O O Si O O Si O O O O Si O Si Si O O Si O O O O O O O O Si O O O Si O O O O Si Si Si Si O Si Si O O O O O Si O O Hf O O Hf O Hf Hf O O O Hf Hf O O Hf O Hf O Hf O O O Hf O Hf O O O O O Hf O O O O O O O O O O O O O O O O Hf O O Hf Hf O O O Hf O O Hf Hf O O O Hf O O Hf Hf O Hf Hf Hf Nb W O Nb O W O O Nb W O O O O O O O O O W O O O O O O O Nb O O", "tags": "110010010100100011101110111010101001111001101001011001010110000100111010212121212121211122222212111112212222111211112111111211222211222212212122111111111111111111111111111111", "positions_angstrom": [[0.795, 5.508, 9.005], [5.872, 8.911, 11.772], [0.344, 5.976, 6.021], [9.718, 9.804, 5.21], [0.535, 8.213, 17.163], [4.152, 6.838, 7.708], [7.251, 0.693, 5.094], [9.325, 4.582, 10.647], [0.529, 8.757, 7.328], [6.844, 10.078, 11.22], [0.458, 9.596, 8.701], [3.5, 6.407, 6.281], [8.685, 3.942, 14.688], [6.832, 5.11, 6.571], [0.654, 3.058, 7.753], [5.507, 4.121, 6.44], [6.856, 10.309, 9.616], [9.425, 8.664, 11.033], [7.8, 5.758, 8.888], [6.113, 8.684, 7.714], [1.373, 3.202, 10.32], [4.064, 3.106, 9.048], [8.287, 5.768, 10.404], [4.323, 5.068, 5.824], [0.364, 8.595, 11.816], [1.814, 8.374, 11.07], [8.547, 4.194, 16.31], [5.189, 3.599, 7.948], [0.984, 2.126, 9.003], [5.562, 2.706, 5.568], [8.386, 2.313, 14.554], [8.28, 10.356, 7.297], [6.242, 0.894, 11.977], [6.818, 10.139, 7.981], [4.544, 0.043, 5.178], [0.568, 3.77, 13.001], [3.944, 0.071, 15.713], [3.473, 4.546, 9.684], [9.63, 9.167, 9.524], [5.759, 1.071, 5.731], [3.595, 9.379, 7.328], [4.467, 8.29, 9.746], [5.032, 2.448, 10.203], [9.48, 6.137, 6.951], [1.953, 3.03, 13.478], [8.721, 3.647, 7.302], [3.735, 7.748, 5.319], [1.702, 9.184, 9.681], [0.486, 8.895, 5.694], [9.869, 2.039, 9.788], [8.82, 7.165, 10.974], [1.92, 6.02, 6.499], [4.563, 8.34, 8.132], [6.834, 5.147, 18.5], [1.916, 9.595, 5.25], [4.74, 6.656, 12.066], [0.292, 7.362, 5.125], [4.518, 8.147, 11.348], [6.088, 2.398, 11.393], [8.717, 0.44, 5.826], [3.476, 9.358, 5.7], [0.119, 4.393, 5.542], [10.071, 3.192, 6.537], [9.223, 2.967, 10.887], [9.642, 1.796, 5.824], [0.574, 0.648, 8.324], [3.145, 8.847, 11.913], [10.002, 2.756, 12.317], [3.971, 1.085, 14.471], [8.234, 5.179, 7.438], [8.344, 9.664, 11.735], [5.866, 0.78, 7.327], [7.312, 5.454, 23.561], [2.662, 6.346, 15.933], [5.564, 6.567, 23.27], [4.131, 2.662, 17.792], [7.311, 4.081, 25.033], [7.552, 6.484, 19.795], [2.065, 2.79, 24.661], [4.352, 5.36, 21.023], [3.814, 4.081, 25.032], [8.753, -0.274, 19.171], [9.064, 8.04, 24.657], [3.771, 2.993, 14.042], [2.066, 9.295, 23.074], [3.637, 8.05, 17.889], [5.55, 3.699, 21.03], [7.324, 2.545, 21.229], [3.812, 5.454, 23.559], [3.813, 9.331, 25.033], [10.813, 0.207, 23.557], [10.813, 4.083, 25.034], [3.814, 1.64, 25.088], [7.314, 6.89, 25.086], [3.729, 6.532, 19.571], [2.065, 4.045, 23.077], [2.006, 9.145, 20.974], [10.853, -0.112, 21.396], [7.176, 9.92, 14.877], [7.524, 4.722, 13.9], [9.337, 7.703, 19.326], [9.062, 4.045, 23.078], [9.064, 2.79, 24.661], [10.802, 7.783, 21.315], [10.814, 1.642, 25.085], [3.812, 6.89, 25.084], [5.564, 1.319, 23.271], [10.814, 6.893, 25.085], [1.81, 5.344, 19.654], [10.547, 5.289, 21.519], [7.504, 7.962, 21.187], [9.062, 9.295, 23.073], [1.881, 10.126, 18.971], [2.682, 2.37, 19.054], [7.467, -0.042, 21.418], [3.774, 8.094, 20.987], [9.063, 6.57, 23.27], [3.323, 3.513, 16.002], [7.357, 5.174, 21.282], [9.14, 3.624, 20.887], [3.264, 0.205, 21.336], [8.456, 2.794, 19.03], [7.206, 1.129, 19.681], [7.313, 0.204, 23.561], [5.711, 7.315, 19.539], [3.941, 2.754, 21.486], [10.813, 9.333, 25.027], [2.064, 8.04, 24.657], [5.563, 9.292, 23.076], [2.065, 1.322, 23.27], [9.149, 9.219, 20.987], [9.23, 8.985, 17.643], [5.564, 4.043, 23.075], [7.314, 1.64, 25.087], [7.314, 9.331, 25.032], [5.564, 8.038, 24.66], [9.564, -0.018, 16.334], [9.063, 1.321, 23.27], [3.813, 0.204, 23.561], [2.251, 2.002, 20.917], [2.063, 6.57, 23.269], [5.686, 8.926, 20.886], [10.812, 5.455, 23.561], [5.564, 2.789, 24.659], [8.079, 0.827, 15.645], [1.771, 5.024, 10.299], [2.813, 2.118, 8.757], [7.321, 3.626, 17.619], [5.406, 6.631, 16.264], [2.128, 8.941, 17.665], [1.758, 7.675, 19.404], [7.31, 1.384, 17.221], [5.993, 5.469, 12.896], [4.047, 5.396, 16.183], [9.44, 5.277, 19.381], [6.958, 5.486, 11.345], [5.389, 3.388, 12.587], [10.793, 2.651, 20.973], [4.751, 9.19, 15.412], [5.731, -0.205, 19.531], [7.679, 8.129, 16.838], [4.555, 4.952, 14.356], [5.72, 2.689, 19.139], [10.864, 6.305, 20.052], [5.777, 3.514, 16.588], [4.392, 0.876, 17.029], [1.066, 5.02, 12.128], [10.211, 4.293, 14.31], [6.564, 7.144, 13.955], [2.45, 9.967, 16.168], [2.192, 6.828, 10.803], [6.336, 8.167, 15.425], [4.004, 5.024, 18.036], [7.606, 2.794, 11.055]]}, "run_times": ["melt and quench of 2 cells with the learned potential PET-MAD, 64 runs (174 atoms): 2,181 to 5,642 s each on 4 vCPUs (AMD EPYC, Intel Xeon).", "r²SCAN relaxation, 128 runs (174 atoms): 111 to 949 s each on 16 vCPUs (AMD EPYC, Intel Xeon).", "HSE06 single point, 4 runs (174 atoms): 442 to 530 s each on 16 vCPUs (AMD EPYC)."]}